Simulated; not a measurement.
{"formula": "BaGa2Sb2", "space_group": "Pnma", "property": "electric field gradients and quadrupole couplings", "method": {"name": "r²SCAN+rVV10", "program": "dft", "known_error": "In our tests on 74 crystals, 83 quadrupole couplings of various elements lay typically 10% from the measured ones, and within 25% four times in five, though small ones can be far off."}, "notes": ["The gradients are for atoms at rest. Vzz is the tensor's principal value of largest size. A coupling is the size of eQVzz/h, for the isotope's tabulated quadrupole moment Q (Stone, IAEA, INDC(NDS)-0833, 2021). A site's number counts its element's sites in the structure's order.", "Spin–orbit coupling is left out, which can move the gradients at and beside Sb. In our tests it moved some heavy elements' by next to nothing, and Bi's in Bi₂Se₃ by over half."], "caution": "Some of these results are doubtful; see the notes after them.", "structure": {"cell": {"a": 25.543, "b": 4.437, "c": 10.262}, "sites": [["Ba", "4c", 0.0382, 0.25, 0.2198], ["Ba", "4c", 0.2926, 0.25, 0.9492], ["Ga", "4c", 0.0349, 0.25, 0.6036], ["Ga", "4c", 0.0791, 0.25, 0.8214], ["Ga", "4c", 0.2848, 0.25, 0.2972], ["Ga", "4c", 0.3181, 0.25, 0.5314], ["Sb", "4c", 0.171, 0.25, 0.6995], ["Sb", "4c", 0.1857, 0.25, 0.1854], ["Sb", "4c", 0.4212, 0.25, 0.4725], ["Sb", "4c", 0.4302, 0.25, 0.9797]], "relaxed_in": "r²SCAN+rVV10", "starting_structure": "a measured one from the Crystallography Open Database"}, "values": {"sites": {"Ba1": {"Vzz_1e21_V_per_m2": 2.11, "asymmetry": 0.72, "isotope": "137Ba", "quadrupole_coupling_size_MHz": 12.1, "highest_NQR_line_MHz": 6.53}, "Ba2": {"Vzz_1e21_V_per_m2": 0.67, "asymmetry": 0.65, "isotope": "137Ba", "quadrupole_coupling_size_MHz": 3.84, "highest_NQR_line_MHz": 2.05}, "Ga1": {"Vzz_1e21_V_per_m2": -3.59, "asymmetry": 0.8, "isotope": "69Ga", "quadrupole_coupling_size_MHz": 14.9, "highest_NQR_line_MHz": 8.19}, "Ga2": {"Vzz_1e21_V_per_m2": -2.38, "asymmetry": 0.67, "isotope": "69Ga", "quadrupole_coupling_size_MHz": 9.82, "highest_NQR_line_MHz": 5.27}, "Ga3": {"Vzz_1e21_V_per_m2": 3.81, "asymmetry": 0.34, "isotope": "69Ga", "quadrupole_coupling_size_MHz": 15.8, "highest_NQR_line_MHz": 8.03}, "Ga4": {"Vzz_1e21_V_per_m2": -2.61, "asymmetry": 0.17, "isotope": "69Ga", "quadrupole_coupling_size_MHz": 10.8, "highest_NQR_line_MHz": 5.41}, "Sb1": {"Vzz_1e21_V_per_m2": -16.6, "asymmetry": 0.08, "Vzz_axis": "at 47° to its shortest bond (to Ga)", "isotope": "121Sb", "quadrupole_coupling_size_MHz": 218, "highest_NQR_line_MHz": 65.2}, "Sb2": {"Vzz_1e21_V_per_m2": -16.4, "asymmetry": 0.3, "Vzz_axis": "at 67° to its shortest bond (to Ga)", "isotope": "121Sb", "quadrupole_coupling_size_MHz": 216, "highest_NQR_line_MHz": 63.6}, "Sb3": {"Vzz_1e21_V_per_m2": -14.2, "asymmetry": 0.42, "Vzz_axis": "at 62° to its shortest bond (to Ga)", "isotope": "121Sb", "quadrupole_coupling_size_MHz": 186, "highest_NQR_line_MHz": 54.1}, "Sb4": {"Vzz_1e21_V_per_m2": -8.77, "asymmetry": 0.8, "Vzz_axis": "at 58° to its shortest bond (to Ga)", "isotope": "121Sb", "quadrupole_coupling_size_MHz": 115, "highest_NQR_line_MHz": 31.5}}}, "ground_state": {"method": "r²SCAN+rVV10", "program": "dft", "energy_above_hull_meV_per_atom": 0, "magnetic_order": "none"}, "notes_on_the_results": {"notes": ["By Löwdin's projections, Sb1's p orbital along the axis of Vzz holds 1.27 electrons, and the two across it 1.07 each on average; Sb2's p orbital along the axis of Vzz holds 1.33 electrons, and the two across it 1.10 each on average; Sb3's p orbital along the axis of Vzz holds 1.30 electrons, and the two across it 1.12 each on average. These counts move charge from anions to cations, so they compare only between sites with like neighbours, and to about 0.03 electron. In our tests such counts followed large changes of a gradient, but not always those of about 10%.", "Where the asymmetry is near 1, Vzz's sign and axis say little.", "The remaining notes are on the crystal's structure and ground state.", "Learned potentials relaxed some other structures of this formula and put them higher, and DFT didn't calculate them, so one may still be lower.", "The ground state's band edges weren't searched for again with spin–orbit coupling, so its gap with that may be too wide.", "In r²SCAN+rVV10, a gap as narrow as this crystal's is often half the real one, or less."]}, "run_times": {"this_property": ["r²SCAN+rVV10 single point with electric field gradients (40 atoms, 36 k-points): 45 s on 16 vCPUs (AMD EPYC).", "r²SCAN+rVV10 single point (40 atoms, 36 k-points): 88 s on 16 vCPUs (AMD EPYC).", "Together these used 35 vCPU-minutes."]}}